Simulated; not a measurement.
{"formula": "Ca6Pd3Au", "space_group": "P2_1/m", "property": "plasma frequency and Fermi velocity", "method": {"name": "r²SCAN", "program": "The DFT code and BoltzTraP2 26.3.1", "known_error": "In our tests on 28 metals, its plasma frequencies missed the measured ones by 13% in the median and were mostly too high, most of all in the magnets Fe and FeSn, at 1.7 and 2.6 times the measured."}, "notes": ["BoltzTraP2 interpolated the bands from 2112 irreducible k-points. The sums over the Fermi surface are at 300 K, without spin–orbit coupling. The plasma frequency is Drude's, unscreened. All electrons are taken to have one mean free path λ, which isn't calculated. Correlations that make electrons heavier are left out."], "structure": {"cell": {"a": 10.782, "b": 4.201, "c": 12.956, "beta": 110.33}, "sites": [["Ca", "2e", 0.0176, 0.25, 0.3892], ["Ca", "2e", 0.0728, 0.25, 0.9097], ["Ca", "2e", 0.3891, 0.25, 0.5691], ["Ca", "2e", 0.6553, 0.25, 0.1976], ["Ca", "2e", 0.6567, 0.25, 0.9013], ["Ca", "2e", 0.7567, 0.25, 0.678], ["Pd", "2e", 0.1433, 0.25, 0.1581], ["Pd", "2e", 0.4071, 0.25, 0.968], ["Pd", "2e", 0.806, 0.25, 0.4724], ["Au", "2e", 0.423, 0.25, 0.2901]], "relaxed_in": "r²SCAN", "starting_structure": "a calculated one from the Alexandria database"}, "values": {"plasma_frequency_eV": 2.15, "rms_fermi_velocity_1e5_m_per_s": 2.98, "resistivity_times_mean_free_path_1e-16_ohm_m2": 35.1, "lowest_plasma_frequency_eV": 1.96, "highest_plasma_frequency_eV": 2.26, "resistivity_times_mean_free_path_along_best_axis_1e-16_ohm_m2": 32.1, "resistivity_times_mean_free_path_along_worst_axis_1e-16_ohm_m2": 41.8}, "ground_state": {"method": "r²SCAN", "program": "dft", "energy_above_hull_meV_per_atom": 78, "magnetic_order": "none"}, "notes_on_the_results": {"notes": ["The plasma frequency is 2.26 eV at 11° from the normal to the bc plane, 2.22 along b and 1.96 at 11° from c, with a root mean square of 2.15. On their own k-mesh, these sums have 0.55 states per eV and atom at the Fermi level.", "The resistivity times λ is 32.1 × 10⁻¹⁶ Ω m² at 15° from the normal to the bc plane, 32.9 along b and 41.8 at 15° from c, with a harmonic mean of 35.1."]}, "run_times": {"this_property": ["r²SCAN single point with band energies, 12 runs (20 atoms, 84 k-points): from 24 s (bands at 112 k-points) to 3.4 min (bands at 704 k-points) on 16 vCPUs, summing to 20 min.", "BoltzTraP2, band interpolation and Boltzmann transport, 5 runs (20 atoms): from 3 s (9 bands, 112 irreducible k-points) to 28 s (9 bands, 2,112 irreducible k-points) on 4 vCPUs, summing to 46 s.", "Together these used 5.3 vCPU-hours."]}}